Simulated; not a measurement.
{"formula": "BiFeO(AsO4)", "space_group": "P-1", "property": "effective masses", "method": {"name": "r²SCAN+U without spin–orbit coupling or phonons, as the bare bands' conductivity masses, averaged over each edge's carriers at 300 K", "program": "The DFT code and BoltzTraP2 26.3.1"}, "notes": ["A carrier's mass is the harmonic mean over directions.", "The distance to the next band is the least at one k-point, among the states within 0.1 eV of the edge.", "Spin–orbit coupling on its heavy atoms can change the masses markedly.", "The moments are held in their order, which a real crystal may have lost at 300 K. Another order, even of nearly the same energy, can halve or double a heavy mass.", "Values are capped at 50 mₑ. A heavier mass is only rough, and the interpolation's noise can make it far too light.", "These masses can depend strongly on the U, and with the same U two codes differed by a quarter in one of our tests. Real carriers in such a crystal may hop as small polarons, which are left out.", "The remaining notes are on the crystal's structure and ground state.", "In our tests on oxides, the gap in r²SCAN with a U missed measured ones by 0.5 eV on average, and was about as often too wide as too narrow.", "With spin–orbit coupling a gap in r²SCAN+U is usually too narrow, so it needn't be nearer the real one than the gap without.", "r²SCAN+U can choose the wrong magnetic order, or give one to a crystal that really has none."], "caution": "Some of these results are doubtful; see the notes after them.", "values": {"electron_mass_mₑ": 1.2, "electron_masses_by_direction_mₑ": {"at 5° from a": 0.8, "at 11° from the normal to the ac plane": 1.1, "at 13° from the normal to the ab plane": 3.2}, "electron_density_of_states_mass_mₑ": 1.9, "effective_density_of_conduction_states_at_300_K_per_cm3": 6.7e+19, "distance_to_the_next_conduction_band_of_its_spin_eV": 0.2, "hole_mass_mₑ": "over 50", "hole_masses_by_direction_mₑ": {"at 2° from [1−1−1]": 48, "at 24° from [111]": "over 50", "at 9° from [01−1]": "over 50"}, "hole_density_of_states_mass_mₑ": 24, "effective_density_of_valence_states_at_300_K_per_cm3": 2.9e+21, "distance_to_the_next_valence_band_of_its_spin_eV": 0.0}, "structure": {"cell": {"a": 5.256, "b": 6.878, "c": 6.938, "alpha": 109.02, "beta": 96.73, "gamma": 109.12}, "sites": [["Bi", "2i", 0.0846, 0.0211, 0.2571], ["Fe", "2i", 0.3282, 0.7241, 0.8684], ["As", "2i", 0.3521, 0.6171, 0.3183], ["O", "2i", 0.089, 0.3732, 0.278], ["O", "2i", 0.2297, 0.7276, 0.1597], ["O", "2i", 0.2703, 0.0538, 0.0091], ["O", "2i", 0.3573, 0.4102, 0.7393], ["O", "2i", 0.429, 0.7906, 0.5756]], "relaxed_in": "r²SCAN+U (U = 2.5 eV on Fe)", "starting_structure": "a calculated one from the Open Quantum Materials Database"}, "ground_state": {"method": "r²SCAN+U", "program": "dft", "energy_above_hull_meV_per_atom": 12, "magnetic_order": "antiferromagnetic"}, "notes_on_the_results": {"notes": ["Holes: 47.6 mₑ at 2° from [1−1−1], 160 at 24° from [111] and 1200 at 9° from [01−1], with a harmonic mean of 110. Their density-of-states mass, with all bands and valleys, is 23.7 mₑ. At the edge's own wavevector, the next band of its spin lies 0.07 eV lower. Among the states within 0.1 eV of the edge, that vertical distance falls to zero.", "The magnetic cell is twice as large as the crystal's primitive cell. That folds the bands, so the next band can be the same one, brought from another wavevector.", "A check of the slopes at some points suggests that the interpolation makes the holes about 8% too heavy.", "The remaining notes are on the crystal's structure and ground state.", "The ground state's band edges weren't searched for again with spin–orbit coupling, so its gap with that may be too wide."], "on_the_method": {"known_error": "We have no test on magnets or on bands as narrow as its holes', whose masses depend strongly on the functional and the U, and whose real carriers often hop as small polarons."}}, "run_times": {"this_property": ["r²SCAN+U single point with band energies, 6 runs (32 atoms, 105 k-points, spin-polarised): from 34 s (bands at 1 k-point) to 3.1 min (bands at 320 k-points) on 16 vCPUs (AMD EPYC), summing to 11 min.", "BoltzTraP2, band interpolation and Boltzmann transport (32 atoms, 8 bands, 593 irreducible k-points): 6 s on 4 vCPUs (Intel Xeon).", "Together these used 3.0 vCPU-hours."]}}